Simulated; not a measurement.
{"formula": "Mg4In10Ga", "space_group": "I4/m", "property": "orbital make-up of the electronic states", "method": {"name": "r²SCAN, with Löwdin's projections of the states", "program": "our DFT code", "known_error": "In our tests on 61 crystals, our DFT code and VASP agreed within 0.05 eV on a centre and 1 point on a share nine times in ten, but another choice of orbitals often changes a share by 10 to 60% of itself, and typically moves a centre by 0.1 eV, or by 0.3 for an early metal's d and 0.7 for a metal's p."}, "notes": ["Our DFT code projects the states on free atoms' orbitals, made orthogonal by Löwdin's method, and our own script averages over energy, so counts and shares are approximate.", "A shell's centre is the mean energy of the middle 80% of its filled states, over all its element's atoms, and its marks are the means around their 10% and 90% points. Its count includes its share of the bonds, so a formally empty shell has one too.", "Energies are from the Fermi level, and states are counted down to −17 eV. A shell may have gaps between its marks, so its centre is a mean and needn't be a level. Weight in a distant band can pull a mark far out, and the centre too.", "Densities of states are of both spins, and are converged to about 5%, except beside narrow peaks and in dips. Those at the Fermi level are averaged over about 0.1 eV, so beside a steep edge they take in its tail.", "The rest of the states lies in shells that aren't named, such as most elements' outer s, or in no orbital, as between the atoms. Most metals' empty p shells aren't projected on, so their neighbours' counts and shares take in part of that weight.", "These states are calculated without spin–orbit coupling, which would split In 5p."], "structure": {"cell": {"a": 10.089, "c": 7.728}, "sites": [["Mg", "8h", 0.2539, 0.4259, 0], ["In", "4d", 0, 0.5, 0.25], ["In", "16i", 0.1048, 0.2133, 0.2014], ["Ga", "2a", 0, 0, 0]], "relaxed_in": "r²SCAN", "starting_structure": "a calculated one from the Alexandria database"}, "values": {"filled_shells": {"In 5s": {"electrons_per_atom": 1.3, "centre_eV": -5.17, "lower_mark_eV": -8.3, "upper_mark_eV": -1.4}, "In 5p": {"electrons_per_atom": 2.2, "centre_eV": -2.88, "lower_mark_eV": -7.0, "upper_mark_eV": -0.5}, "Ga 4s": {"electrons_per_atom": 1.1, "centre_eV": -6.45, "lower_mark_eV": -9.3, "upper_mark_eV": -1.7}, "Ga 4p": {"electrons_per_atom": 2.2, "centre_eV": -3.95, "lower_mark_eV": -7.6, "upper_mark_eV": -0.7}}, "states_at_the_fermi_level_per_eV_per_atom": 0.4, "mean_states_per_eV_per_atom_in_ranges_from_the_fermi_level": {"−1.5 to 0 eV": 0.42, "−0.3 to 0 eV": 0.43, "0 to 0.3 eV": 0.38, "0 to 1.5 eV": 0.42}, "shares_at_the_fermi_level_percent": {"In 5p": 69, "In 5s": 16, "Ga 4p": 4, "Ga 4s": 2, "the rest": 10}, "states_at_the_fermi_level_per_eV_per_atom_of_its_element": {"In 5s": 0.096, "In 5p": 0.41, "Ga 4s": 0.096, "Ga 4p": 0.24}}, "ground_state": {"method": "r²SCAN", "program": "our DFT code", "energy_above_hull_meV_per_atom": 83, "magnetic_order": "none"}, "notes_on_the_results": {"notes": ["Within 1.5 eV of the Fermi level the density of states, per eV and atom and averaged over about 0.1 eV, is highest (0.48) at the lower end of that range. Within 1.5 eV of the Fermi level it is lowest (0.37) at +0.10 eV."]}, "run_times": {"this_property": ["Our DFT code, r²SCAN single point with density of states (15 atoms, 6×6×6 k-mesh, 11×11×11 k-mesh for the density of states): 84 s on 16 vCPUs (Intel Xeon)."]}}